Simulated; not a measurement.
{"formula": "La3NiInS7", "space_group": "P6_3", "property": "Bader charges", "method": {"name": "r²SCAN, with Bader's analysis of the density", "program": "our DFT code", "known_error": "In our tests on over 100 crystals, our DFT code's and VASP's mean charges of an element differed by 0.01 e in the median, and by about 0.3 e at most, in perchlorates, where our DFT code's match a calculation with all the electrons."}, "notes": ["A Bader charge is not an oxidation state: in a salt it's usually smaller, and in an alloy it also counts how the atoms share the space.", "Our own script averages the atoms' charges, and gives any maximum of the density on a bond between two like atoms of a non-metal or metalloid to those atoms.", "The remaining notes are on the crystal's structure and ground state.", "r²SCAN can choose the wrong magnetic order, or give one to a crystal that really has none."], "caution": "The crystal's structure or ground state is in some doubt; see the notes after the results.", "values": {"mean_charges_e": {"La": 1.96, "Ni": 0.83, "In": 1.32, "S": -1.15}, "mean_basin_volumes_Å3": {"La": 20.9, "Ni": 11.0, "In": 17.4, "S": 27.4}}, "structure": {"cell": {"a": 10.114, "c": 6.388}, "sites": [["La", "6c", 0.1537, 0.3733, 0], ["Ni", "2a", 0, 0, 0.325], ["In", "2b", "1/3", "2/3", 0.4295], ["S", "2b", "1/3", "2/3", 0.8059], ["S", "6c", 0.0811, 0.5646, 0.2645], ["S", "6c", 0.0937, 0.2202, 0.5872]], "relaxed_in": "r²SCAN", "starting_structure": "a measured one from the Crystallography Open Database"}, "ground_state": {"method": "r²SCAN", "program": "our DFT code", "energy_above_hull_meV_per_atom": 8, "magnetic_order": "antiferromagnetic"}, "notes_on_the_results": {"notes": ["The remaining notes are on the crystal's structure and ground state.", "Without a U, the gap in r²SCAN of a compound with moments on an open d shell can be several times too narrow."]}, "run_times": {"this_property": ["Our DFT code, r²SCAN single point with Bader charges (24 atoms, 96 k-points, spin-polarised): 61 s on 16 vCPUs (AMD EPYC)."]}}